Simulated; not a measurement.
{"formula": "C12H13NOS", "space_group": "P2_1", "property": "band gap", "method": {"name": "HSE06, without phonons or spin–orbit coupling, but for the values that name the coupling", "program": "dft", "known_error": ""}, "notes": ["Coordinates of k are in the reciprocal axes of the conventional cell."], "values": {"band_gap_eV": 3.83, "gap_type": "direct", "valence_top_at": "zone-boundary point k = (0.5, 0, 0)", "conduction_bottom_at": "zone-boundary point k = (0.5, 0, 0)", "least_direct_gap_eV": 3.83, "band_gap_with_spin_orbit_eV": 3.83}, "structure": {"cell": {"a": 8.204, "b": 6.132, "c": 10.716, "beta": 102.77}, "sites": [["C", "2a", 0.0385, 0, 0.257], ["C", "2a", 0.0494, 0.7993, 0.1979], ["C", "2a", 0.0743, 0.2547, 0.9115], ["C", "2a", 0.0871, 0.6498, 0.7899], ["C", "2a", 0.0976, 0.0335, 0.4927], ["C", "2a", 0.1841, 0.638, 0.2493], ["C", "2a", 0.2017, 0.4021, 0.9581], ["C", "2a", 0.2094, 0.6037, 0.8992], ["C", "2a", 0.2468, 0.0761, 0.5989], ["C", "2a", 0.3129, 0.117, 0.3922], ["C", "2a", 0.3422, 0.7666, 0.9539], ["C", "2a", 0.3767, 0.1683, 0.5317], ["H", "2a", 0.0703, 0.1004, 0.9603], ["H", "2a", 0.088, 0.8029, 0.7395], ["H", "2a", 0.155, 0.4803, 0.2034], ["H", "2a", 0.1985, 0.6154, 0.3523], ["H", "2a", 0.2133, 0.1831, 0.6706], ["H", "2a", 0.2882, -0.0815, 0.6431], ["H", "2a", 0.3043, 0.6921, 0.2321], ["H", "2a", 0.2953, 0.3599, 0.043], ["H", "2a", 0.3071, 0.8621, 1.0304], ["H", "2a", 0.385, 0.3458, 0.5423], ["H", "2a", 0.3633, 0.8814, 0.8812], ["H", "2a", 0.4603, 0.6858, -0.0046], ["H", "2a", 0.502, 0.103, 0.5664], ["O", "2a", 0.0433, 0.4856, 0.5018], ["N", "2a", 0.1511, 0.0497, 0.3759], ["S", "2a", 0.4186, 0.1413, 0.2793]], "relaxed_in": "r²SCAN+rVV10", "starting_structure": "a measured one from the Crystallography Open Database"}, "ground_state": {"method": "r²SCAN+rVV10", "program": "dft", "energy_above_hull_meV_per_atom": 144, "band_gap_eV": 2.92, "magnetic_order": "none"}, "notes_on_the_results": {"notes": ["The valence bands are as high at the zone-boundary point k = (0.5, 0, −0.5), to within 0.01 eV.", "Spin–orbit coupling doesn't change the gap in r²SCAN on this structure, and so is taken not to change HSE06's.", "The remaining notes are on the crystal's structure and ground state.", "Its volume ends 10% smaller and its cell's b ends 7% shorter than in the measured structure from which it began. The calculation leaves out thermal and zero-point expansion."]}, "run_times": {"this_property": ["HSE06 single point with band energies (56 atoms, 24 k-points, bands at 5 k-points): 23 s on 32 vCPUs (AMD EPYC).", "r²SCAN single point, 2 runs (56 atoms): 10 s (24 k-points) and 10 s (72 k-points) on 16 vCPUs.", "r²SCAN single point with band energies, 2 runs (56 atoms, 24 k-points): 15 s (bands at 56 k-points) and 22 s (bands at 36 k-points) on 16 vCPUs.", "r²SCAN+SOC single point with band energies (56 atoms, 24 k-points, with a search for the band edges over many further k-points): 94 s on 16 vCPUs (Intel Xeon).", "Together these used 53 vCPU-minutes.", "Of these, the runs added for a study of the band edges with spin–orbit coupling (methods run: r²SCAN, r²SCAN+SOC) used 40 vCPU-minutes.", "A calculation may also rest on runs that weren't added for it."]}}